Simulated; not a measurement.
{"step": "MoCp2Cl* → MoCpCl* + (Cp)*", "abbreviations": {"Cp": "cyclopentadienyl, C5H5"}, "face": "Mo(110)", "about": "Part of a network of reactions for the thermal atomic layer deposition of Mo on itself. The slab was cut from the crystal at rev-vdW-DF2's lattice (a = 3.149 Å), and is 6.7 Å thick, with its lowest 50% of atoms held. In rev-vdW-DF2's tests of this slab with Cl, CO and an adatom, a finer k-mesh than the energies' moved an energy of adsorption by up to 0.03 eV (1.5%), a wider cell (where the site was the same) by 0.02 eV (0.8%), and more held layers by 0.02 eV (0.9%), where the percentages are of those energies' mean size. ", "method": "Plane-wave PAW DFT in our DFT code. rev-vdW-DF2 made the structures and vibrations, from starts that learned potentials proposed, and r²SCAN+rVV10, optB88-vdW and RPBE are single points on those structures. optB88-vdW is close kin to rev-vdW-DF2, so their agreement shows little, and RPBE has no dispersion, so it binds large fragments too weakly. A star marks what is adsorbed. Each fragment is alone in its cell on a clean face, where a film that grows is crowded and rough. Energies are electronic, with no zero-point energy unless they say so. The slab is Mo100, with its lowest 50 atoms held, in a cell of 1.75 nm² by 25 Å, with a dipole correction. Its k-mesh is 2×2 shifted for structures and 3×3 for energies, which are extrapolated from a Gaussian smearing of 0.2 eV. Each energy had a search for lower electronic states. rev-vdW-DF2's also tested for a magnet, and the other methods have spin only where it found one. Wavenumbers are with the slab held still, so by the reduced mass the stretch of a bond to one of its atoms is too low, by up to about half where that atom is much the lighter. Reactants and products are each at their lowest found, and apart, from runs that aren't among those timed here. Atoms count as bonded within 1.22 times the sum of their covalent radii plus 0.1 Å, and hollows of different stacking aren't told apart.", "search": "The learned potential PET-MAD began 64 scans, and refined the lowest, which it also tried at 24 other places. Another learned potential climbed from 32 copies of the lowest tops. DFT tried 2 of the lowest paths, and a lower one may exist. Moves between sites and conformers are taken to be faster than the step. One calculator jumped between all these structures, which is the likely cause of any warning on its trajectory's energy.", "known_errors": ["Against 15 barriers of small molecules on Ru, Rh, Ir and NiAl, derived from measurements (three are those of functionals that match molecular beams, one of them RPBE), the mean absolute error was 0.41 eV (46% of the mean size) in rev-vdW-DF2, 0.50 (55%) in r²SCAN+rVV10, 0.35 (39%) in optB88-vdW and 0.16 (18%) in RPBE. On average rev-vdW-DF2 put the 7 from the gas 0.56 eV (77%) too low, the 5 splittings on the surface 0.29 eV (31%) too low and the 3 recombinations 0.28 eV (22%) too high. In rev-vdW-DF2, 29 differences between them of over 0.2 eV (0.87 on average) were 58% off, and 86% had the right sign. So rev-vdW-DF2 missed our pass mark (0.2 eV and 25%, with differences under 50% off and 85% right in sign). RPBE met it. Trends between faces are barely tested. No measured case had a halogen, a precursor or a large ligand, or was on Mo or a silicide.", "In all 26 whole reactions that were checked against tabulated enthalpies (of metal halides, carbonyls and RuO₄), all four methods put the way from the gaseous precursor to the film too far uphill, by a mean 1.6 to 1.9 eV a molecule (47% to 57% of the mean size). Their spread doesn't show this error, and how it's shared among the steps is unknown.", "A random 162 steps were searched again on PET-MAD alone, about three times as hard and from another seed. In rev-vdW-DF2 its top was over 0.1 eV lower (about 14% of a typical barrier) in 24, and that much higher in 11. Only 10 of the lower ones were converged saddles that lead to the products, and those were at most 0.5 eV lower.", "As a test of the program alone, VASP made r²SCAN+rVV10 single points on the same structures for 1099 steps of smaller fragments without spin. Its barriers differed from our DFT code's by a mean 0.004 eV (0.6% of their mean size), and by at most 0.03."], "outcome": "The top is a saddle that was converged on DFT's forces, with a negative curvature along its mode. DFT relaxations from its two sides gave the structures before and after it. Those could stop at 0.05 eV/Å, so either may be a shelf and no true minimum.", "top_above_the_reactants_eV": {"rev-vdW-DF2": 0.51, "r²SCAN+rVV10": 0.53, "optB88-vdW": 0.34, "RPBE": -0.01, "range": "0.54 eV, 155% of their mean size (0.19 eV without RPBE)"}, "reaction_energy_eV": {"rev-vdW-DF2": -0.42, "r²SCAN+rVV10": -0.45, "optB88-vdW": -0.48, "RPBE": -0.71, "range": "0.29 eV, 56% of their mean size (0.06 eV without RPBE)", "signs": "agree"}, "rates": {"about": "By transition-state theory, at kT/h over the highest in free energy of the top and the two sides, with no tunnelling, diffusion or count of equivalent paths. Where two fragments meet, a constant is per site, and is to be multiplied by both coverages. The adsorbate's atoms vibrate harmonically on a rigid slab, with imaginary modes and those under 50 cm⁻¹ raised to that, which understates the entropy of what is loosely bound.", "°C": [200, 300, 400], "forward": {"rev-vdW-DF2_zero_point_change_to_the_top_eV": 0.1, "rev-vdW-DF2_prefactor_over_the_top_at_300_°C_per_s": "3.4e+13", "log10_rate_constant_per_s": {"rev-vdW-DF2": [6.9, 8.1, 8.9], "r²SCAN+rVV10": [6.8, 8.0, 8.8], "optB88-vdW": [8.8, 9.6, 10.2], "RPBE": [12.5, 12.7, 12.8], "range": [5.7, 4.7, 4.0], "range_without_RPBE": [2.0, 1.6, 1.4]}}, "backward": {"rev-vdW-DF2_zero_point_change_to_the_top_eV": 0.09, "rev-vdW-DF2_prefactor_over_the_top_at_300_°C_per_s": "1.6e+13", "log10_rate_constant_per_s": {"rev-vdW-DF2": [2.3, 4.2, 5.5], "r²SCAN+rVV10": [1.8, 3.8, 5.2], "optB88-vdW": [3.4, 5.1, 6.3], "RPBE": [4.7, 6.2, 7.2], "range": [2.9, 2.4, 2.0], "range_without_RPBE": [1.6, 1.3, 1.1]}}}, "in_rev-vdW-DF2": {"apart": {"MoCp2Cl*": "Mo to 4 Mo; C to 2 Mo (×6); C to 1 Mo (×4); Cl to 3 Mo", "MoCpCl*": "Mo to 4 Mo; C to 2 Mo (×2); C to 1 Mo (×3); Cl to 1 Mo", "(Cp)*": "C to 2 Mo (×4); C to 1 Mo"}, "along_the_path": {"before": {"eV_against_the_top_on_the_structures_mesh": -0.29, "parting_Mo1–C2_Å": 2.45, "bonded": "Mo to 4 Mo; C to 1 Mo (×3); C to 2 Mo (×2); C to 3 Mo; H to 1 Mo; Cl to 2 Mo"}, "top": {"eV_against_the_top_on_the_structures_mesh": 0.0, "parting_Mo1–C2_Å": 3.06, "bonded": "Mo to 4 Mo; C to 1 Mo; C to 2 Mo (×4); Cl to 2 Mo"}, "after": {"eV_against_the_top_on_the_structures_mesh": -0.36, "parting_Mo1–C2_Å": 3.79, "bonded": "Mo to 4 Mo; C to 2 Mo (×4); C to 1 Mo; Cl to 3 Mo"}}, "at_the_top": {"bonds_to_the_slab_Å": {"Mo1–Mo(s)": [2.55, 2.65, 2.73, 3.07], "C2–Mo(s)": [2.21], "C4–Mo(s)": [2.32, 2.53], "C6–Mo(s)": [2.29, 2.57], "C8–Mo(s)": [2.35, 2.45], "C10–Mo(s)": [2.29, 2.67], "Cl22–Mo(s)": [2.56, 2.62]}, "own_bonds_Å": {"C2–C4": 1.47, "C4–C6": 1.51, "C6–C8": 1.49, "C2–C10": 1.48, "C8–C10": 1.5, "Mo1–C12": 2.33, "Mo1–C14": 2.27, "C12–C14": 1.44, "Mo1–C16": 2.31, "C14–C16": 1.43, "Mo1–C18": 2.39, "C16–C18": 1.43, "Mo1–C20": 2.41, "C12–C20": 1.43, "C18–C20": 1.42, "Mo1–Cl22": 2.67}, "bader_charge_e": -1.52, "bader_charges_e": {"Mo1": 0.61, "C2": -0.22, "C4": -0.26, "C6": -0.27, "C8": -0.29, "C10": -0.25, "C12": -0.14, "C14": -0.18, "C16": -0.14, "C18": -0.12, "C20": -0.11, "Cl22": -0.62}, "work_function_eV": {"clean": 4.84, "with_it": 4.07}, "d_band_centre_of_the_bonded_atoms_when_clean_eV": -0.2, "largest_move_of_a_slab_atom_Å": 0.28, "wavenumbers_cm-1": "51i 54 72 75 92 100 118 137 159 171 176 218 278 283 307 323 339 389 529 540 563 570 692 695 735 754 762 770 773 789 797 812 853 862 868 886 889 908 928 965 985 1004 1015 1028 1044 1092 1172 1188 1200 1226 1249 1279 1320 1338 1391 1402 2981 3015 3018 3037 3040 3067 3107 3126 3138 3146", "structure_Å": "Mo1 0.00 0.00 2.05; C2 -2.58 1.60 2.39; H3 -2.04 1.25 3.27; C4 -3.92 1.07 2.08; H5 -4.22 0.12 2.54; C6 -4.91 2.20 2.04; H7 -5.81 2.11 2.66; C8 -4.12 3.46 2.04; H9 -4.43 4.30 2.67; C10 -2.67 3.05 2.12; H11 -1.97 3.72 2.62; C12 -0.19 -2.04 3.16; H13 -0.65 -2.94 2.77; C14 1.20 -1.66 3.02; H15 1.98 -2.27 2.55; C16 1.40 -0.49 3.82; H17 2.34 0.05 3.92; C18 0.16 -0.15 4.43; H19 -0.02 0.72 5.06; C20 -0.81 -1.10 4.03; H21 -1.86 -1.10 4.31; Cl22 0.55 2.61 2.20; Mo(s) -1.20 -1.31 0.08; Mo(s) -2.18 1.21 0.26; Mo(s) 1.51 -1.28 0.17; Mo(s) 0.73 1.32 0.00; Mo(s) -4.84 1.24 -0.03; Mo(s) -5.65 3.78 0.16; Mo(s) -3.01 3.85 0.00; Mo(s) -0.29 3.86 0.06"}}, "notes": ["Whatever has over nine atoms other than H is in a wider cell than the rest. Each energy is taken against its own cell's clean slab.", "Past the top further bonds part, to give Mo(Cp)* + (Cp)* + Cl*, so the path doesn't end at the equation's products, and any backward rate follows only from detailed balance."], "doubts": ["Some of these results are doubtful; see the notes after them."], "notes_on_the_results": {"doubts": ["MoCp2Cl* has a ring that lies on the slab, and holds its Mo by only one carbon, so it's well on the way to splitting.", "MoCpCl* has a ring that lies on the slab, and holds its Mo by only one carbon, so it's well on the way to splitting."]}, "run_times": ["a search for a fragment's poses with the learned potential PET-MAD (122 atoms): 1,676 s on 16 vCPUs (AMD EPYC).", "a search for a step's saddles with the learned potential PET-MAD (122 atoms): 9,425 s on 16 vCPUs (AMD EPYC).", "rev-vdW-DF2 search for a saddle and its ends in our DFT code, with the learned potential PET-MAD choosing the steps, 2 runs (122 atoms): 1,912 to 1,939 s each on 16 vCPUs (AMD EPYC).", "rev-vdW-DF2 relaxation of a slab in our DFT code (100 atoms): 112 s on 16 vCPUs (AMD EPYC).", "rev-vdW-DF2 single point on a slab in our DFT code, with a search for lower electronic states, 3 runs (100 to 122 atoms): 64 to 1,103 s each on 16 vCPUs (AMD EPYC).", "r²SCAN+rVV10 single point on a slab in our DFT code, with a search for lower electronic states, 2 runs (100 to 122 atoms): 253 to 435 s each on 16 vCPUs (AMD EPYC).", "optB88-vdW single point on a slab in our DFT code, with a search for lower electronic states, 2 runs (100 to 122 atoms): 78 to 137 s each on 16 vCPUs (AMD EPYC).", "RPBE single point on a slab in our DFT code, with a search for lower electronic states, 2 runs (100 to 122 atoms): 63 to 112 s each on 16 vCPUs (AMD EPYC).", "searches for saddles and their ends with a learned potential, and not DFT (122 atoms): 19 s on one shared H100.", "rev-vdW-DF2 force constants of an adsorbate by finite differences in our DFT code, 4 runs (122 atoms): 1,480 to 1,747 s each on 16 vCPUs (AMD EPYC)."]}